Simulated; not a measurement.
{"material": "amorphous SiO₂/largely crystalline HfO₂ with an oxide layer of 75% Al and 25% V", "family": "dipole layers between amorphous silica and largely crystalline hafnia", "design": {"dopant": "V", "codopant": "Al", "share": 75}, "added_cations_1e14_per_cm2": {"Al": 5.44, "V": 1.81}, "method": "Learned potentials made this structure. NEP89 quenched the two films, and PET-MAD relaxed them, and then, with every mass set to 25 u, melted the middle of the stack at 5000 K, held it at 3200 K for 4.5 ps, cooled it to 1400 K in 9 ps and then to 100 K, and relaxed it. r²SCAN at 500 eV (PAW, Γ point, dipole correction) then relaxed it for up to 12 steps, towards 0.12 eV/Å. Atoms tagged 0 stayed where the potentials put them, and those tagged 2 moved as one body. The undoped stacks' and crystalline oxides' values were calculated beforehand in the DFT code, with the same PAW files. A threshold shift is the vacuum step of a blank, which is the same stack with a layer of HfO₂, less this stack's.", "check_against_measurements": "This method missed its check: for six elements, differences between mean shifts were 0.32 V off, where 0.25 was allowed and predicting no change gives 0.44. That supports a large change's direction, and not its size. The other quantities are unchecked. Measured with Al alone, in other stacks: +40 mV for each 10¹⁴/cm² (Suarez-Segovia et al., IEEE Electron Device Letters), and +0.12 V for 0.56 nm of its oxide (Zheng et al., IEEE Transactions on Electron Devices, 2022). No measured shift was compared for V.", "limits": "There is no silicon channel, gate metal or fixed charge, and the layer was put at the interface by hand. The potentials have no explicit long-range electrostatics. PET-MAD's energies favour large dipoles more than r²SCAN's do, so it probably exaggerates differences between layers. The slab's free faces can set its gap. The melt's height is fixed by an assumed volume for each oxide, which the added thickness mostly repeats.", "note": "This is one small glass. Its step scatters from glass to glass by 0.6 to 1.2 V, depending on the layer, so only the mean of many is a prediction. A state's shares are as the DFT code divides it among the atoms, and another division would give other shares.", "zero_of_the_shifts": "The blank only adds HfO₂ to HfO₂, which should shift nothing, yet its vacuum step lies 0.26 ± 0.05 V from that of the stack with no layer, for an unknown cause. So the zero of these shifts is unsure by about that much, and those from the blank were mostly more negative than the measured ones.", "threshold_shift_of_all_cells_V": {"mean": 0.284, "standard_error": 0.077, "cells": 127, "mean_from_the_stack_with_no_layer": 0.555}, "r2SCAN": {"vacuum_step_hafnia_less_silica_eV": -2.723, "slab_gap_eV": 2.109, "highest_filled_state_shares": {"Si": 0.06, "O": 0.93, "Hf": 0.0, "Al": 0.0, "V": 0.0}, "lowest_empty_state_shares": {"Si": 0.01, "O": 0.27, "Hf": 0.03, "Al": 0.01, "V": 0.68}, "threshold_shift_V": 1.215, "largest_force_left_eV_per_angstrom": 0.071, "dopants": {"Al": {"effective_coordination_number": 4.05, "oxygen_bond_angstrom": 1.774, "share_of_its_oxygens_on_Si": 0.24, "share_of_its_oxygens_on_Hf": 0.62}, "V": {"effective_coordination_number": 3.85, "oxygen_bond_angstrom": 1.709, "share_of_its_oxygens_on_Si": 0.25, "share_of_its_oxygens_on_Hf": 0.38}}, "Si_O_Si_bridges": 43, "oxygens_on_one_Si": 9, "O_O_bonds": 0}, "structure_from_the_learned_potentials": {"cell_angstrom": [10.5, 10.5, 29.0], "elements": "Si O O O O O O Si O Si O O Si O Si Si O O O O O O O Si O Si Si Si O Si O O Si O Si O O O Si Si O O O O O O Si Si O O O O O O Si Si O O O O O Si Si O O O O Si O Si O Si O Hf Hf O Hf Hf Hf O O Hf Hf O O Hf Hf O Hf O O O O O O O Hf O Hf Hf O O O Hf O O O O O O Hf O O Hf O O O Hf O O O Hf O O O Hf O Hf O O O O O O O Hf Hf O Hf Hf O O O O Al O Al O Al O O O O O Al V O O O V O O Al O Al O", "tags": "0001010101010001011001101010100111000001011010011110001100101100101111101222212122212212112121222111122122112211111112222221122111212121122121111111111111111111111111", "positions_angstrom": [[4.192, 7.309, 6.323], [10.113, 2.678, 6.999], [5.676, 0.878, 5.201], [4.386, 3.349, 13.491], [7.445, 2.252, 6.706], [6.256, 9.81, 12.373], [2.158, 2.069, 6.477], [5.943, 8.432, 11.636], [2.629, 6.923, 6.095], [0.753, 2.153, 12.216], [1.363, 6.406, 8.423], [3.175, 5.565, 12.354], [7.486, 5.762, 8.657], [6.693, 7.176, 8.544], [5.198, 10.013, 6.02], [8.173, 0.342, 9.856], [8.448, 8.192, 6.456], [7.601, 5.211, 10.138], [7.261, 7.445, 11.564], [10.499, 6.681, 6.056], [5.989, 3.708, 5.333], [3.262, 2.989, 10.812], [1.94, 7.697, 10.77], [3.377, 1.341, 7.273], [8.342, 10.325, 13.991], [1.363, 6.176, 6.796], [9.445, 10.274, 12.769], [5.959, 2.256, 6.083], [6.743, 8.194, 14.481], [1.162, 3.162, 7.159], [6.44, 9.789, 7.041], [8.618, 5.322, 12.47], [1.174, 6.64, 9.992], [8.946, 10.329, 11.22], [8.837, 1.728, 7.304], [5.156, 6.067, 5.963], [8.263, 9.516, 8.859], [6.666, 4.734, 7.703], [5.213, 7.354, 9.161], [10.21, 5.18, 12.159], [4.788, 8.552, 5.417], [4.564, 1.208, 12.018], [4.65, 6.158, 10.111], [4.737, 2.256, 7.183], [6.735, 0.882, 10.406], [1.644, 3.34, 8.714], [6.424, 5.077, 6.109], [6.14, 0.882, 11.931], [6.983, 1.834, 12.916], [2.173, 2.122, 13.004], [0.084, 3.611, 12.228], [8.926, 6.031, 7.974], [8.643, 1.626, 8.911], [3.774, 10.405, 6.689], [3.637, 2.498, 12.372], [7.349, 5.811, 11.629], [4.245, 7.67, 7.92], [7.83, 5.786, 5.608], [5.398, 8.666, 10.118], [1.404, 4.589, 6.472], [0.492, 6.073, 13.194], [7.366, 9.601, 15.043], [8.938, 6.659, 6.463], [8.978, 0.225, 6.691], [10.259, 1.147, 12.972], [2.813, 1.052, 8.77], [0.065, 5.652, 10.601], [2.241, 2.242, 9.768], [1.032, 1.656, 10.684], [4.543, 6.088, 11.771], [5.921, 5.256, 12.169], [8.029, 9.513, 7.249], [2.978, 9.782, 18.093], [9.55, 1.534, 23.372], [4.302, 9.368, 22.272], [0.803, 7.929, 23.796], [6.051, 1.532, 23.373], [0.716, 2.87, 18.366], [9.55, 6.784, 23.371], [4.264, 9.672, 20.237], [2.552, 8.251, 21.979], [7.8, 9.37, 22.275], [2.551, 6.78, 23.368], [4.219, 4.656, 19.9], [0.797, 5.488, 23.738], [0.801, 4.117, 22.27], [9.453, 5.302, 19.63], [7.796, 5.49, 23.745], [2.594, 0.577, 19.722], [1.002, 9.589, 20.029], [7.802, 2.683, 23.799], [5.728, 9.645, 18.2], [6.051, 3.003, 21.983], [0.361, 0.849, 17.667], [7.802, 7.932, 23.799], [4.3, 7.929, 23.797], [7.799, 4.12, 22.273], [2.626, 2.128, 18.428], [7.528, 8.411, 18.269], [6.102, 0.571, 19.638], [7.682, 9.627, 20.08], [2.551, 3.0, 21.978], [4.299, 2.68, 23.797], [4.657, 0.024, 16.529], [7.796, 0.241, 23.747], [9.539, 0.281, 21.788], [6.19, 0.296, 15.174], [8.041, 6.63, 19.148], [0.803, 2.679, 23.796], [2.546, 0.276, 21.786], [2.304, 5.671, 19.62], [9.359, 3.862, 18.126], [0.478, 6.685, 19.163], [4.373, 3.165, 18.332], [10.252, 8.927, 13.221], [1.066, 10.406, 14.964], [9.557, 8.978, 18.496], [0.801, 9.367, 22.271], [9.549, 8.255, 21.984], [6.046, 0.28, 21.787], [0.797, 0.238, 23.74], [4.301, 4.118, 22.27], [2.547, 5.526, 21.786], [5.665, 1.647, 17.689], [6.172, 4.23, 18.143], [6.051, 6.781, 23.372], [6.045, 5.529, 21.785], [6.219, 5.578, 19.636], [7.957, 1.451, 18.993], [2.87, 7.398, 18.828], [4.301, 0.238, 23.743], [0.63, 1.623, 20.0], [6.052, 8.254, 21.984], [4.487, 1.749, 19.963], [9.538, 5.53, 21.786], [7.603, 2.793, 17.375], [9.655, 0.243, 19.515], [9.55, 3.005, 21.984], [2.551, 1.531, 23.37], [1.038, 8.421, 18.225], [4.3, 5.487, 23.742], [0.646, 8.148, 16.273], [7.778, 4.333, 20.252], [0.76, 4.291, 20.127], [4.986, 4.031, 14.957], [3.971, 3.677, 16.395], [2.159, 6.248, 13.608], [8.418, 1.836, 15.935], [7.206, 1.856, 14.633], [4.788, 7.586, 12.393], [2.361, 5.465, 15.106], [3.152, 0.987, 15.971], [6.48, 3.25, 15.472], [1.117, 2.893, 16.269], [1.405, 1.145, 16.162], [5.693, 7.295, 15.575], [4.534, 8.494, 16.112], [5.169, 5.822, 14.959], [5.553, 7.375, 19.207], [0.871, 8.782, 14.626], [6.675, 6.986, 16.884], [2.241, 8.04, 14.036], [2.291, 4.224, 16.196], [7.92, 9.315, 16.512], [4.261, 8.55, 18.845], [2.1, 4.585, 17.971]]}, "structure_after_r2SCAN": {"cell_angstrom": [10.5, 10.5, 29.0], "elements": "Si O O O O O O Si O Si O O Si O Si Si O O O O O O O Si O Si Si Si O Si O O Si O Si O O O Si Si O O O O O O Si Si O O O O O O Si Si O O O O O Si Si O O O O Si O Si O Si O Hf Hf O Hf Hf Hf O O Hf Hf O O Hf Hf O Hf O O O O O O O Hf O Hf Hf O O O Hf O O O O O O Hf O O Hf O O O Hf O O O Hf O O O Hf O Hf O O O O O O O Hf Hf O Hf Hf O O O O Al O Al O Al O O O O O Al V O O O V O O Al O Al O", "tags": "0001010101010001011001101010100111000001011010011110001100101100101111101222212122212212112121222111122122112211111112222221122111212121122121111111111111111111111111", "positions_angstrom": [[4.192, 7.309, 6.323], [10.113, 2.678, 6.999], [5.676, 0.878, 5.201], [4.485, 3.217, 13.375], [7.445, 2.252, 6.706], [6.286, 9.703, 12.379], [2.158, 2.069, 6.477], [5.955, 8.335, 11.635], [2.629, 6.923, 6.095], [0.8, 2.116, 12.213], [1.363, 6.406, 8.423], [3.22, 5.422, 12.28], [7.486, 5.762, 8.657], [6.693, 7.176, 8.544], [5.198, 10.013, 6.02], [8.19, 0.334, 9.824], [8.448, 8.192, 6.456], [7.666, 5.162, 10.113], [7.281, 7.372, 11.518], [10.499, 6.681, 6.056], [5.989, 3.708, 5.333], [3.304, 2.917, 10.779], [1.959, 7.68, 10.775], [3.377, 1.341, 7.273], [8.459, 10.2, 13.883], [1.363, 6.176, 6.796], [9.564, 10.184, 12.657], [5.959, 2.256, 6.083], [6.948, 7.951, 14.308], [1.162, 3.162, 7.159], [6.44, 9.789, 7.041], [8.666, 5.291, 12.473], [1.207, 6.62, 9.994], [9.018, 10.333, 11.151], [8.837, 1.728, 7.304], [5.156, 6.067, 5.963], [8.263, 9.516, 8.859], [6.666, 4.734, 7.703], [5.213, 7.354, 9.161], [10.259, 5.145, 12.188], [4.788, 8.552, 5.417], [4.576, 1.058, 11.959], [4.686, 6.114, 10.076], [4.737, 2.256, 7.183], [6.727, 0.776, 10.36], [1.644, 3.34, 8.714], [6.424, 5.077, 6.109], [6.156, 0.756, 11.878], [7.041, 1.694, 12.832], [2.232, 2.042, 12.975], [0.142, 3.576, 12.314], [8.926, 6.031, 7.974], [8.643, 1.626, 8.911], [3.774, 10.405, 6.689], [3.689, 2.371, 12.298], [7.399, 5.743, 11.597], [4.245, 7.67, 7.92], [7.83, 5.786, 5.608], [5.37, 8.633, 10.152], [1.404, 4.589, 6.472], [0.546, 6.028, 13.247], [7.522, 9.363, 14.896], [8.938, 6.659, 6.463], [8.978, 0.225, 6.691], [10.343, 1.06, 12.954], [2.813, 1.052, 8.77], [0.139, 5.606, 10.643], [2.241, 2.232, 9.745], [1.028, 1.666, 10.668], [4.591, 5.974, 11.721], [5.975, 5.155, 12.105], [8.029, 9.513, 7.249], [3.134, 9.472, 17.854], [9.688, 1.234, 23.142], [4.44, 9.068, 22.041], [0.941, 7.629, 23.566], [6.189, 1.232, 23.143], [0.887, 2.577, 18.166], [9.688, 6.484, 23.141], [4.401, 9.345, 20.005], [2.69, 7.951, 21.749], [7.938, 9.07, 22.045], [2.689, 6.48, 23.138], [4.366, 4.348, 19.717], [0.936, 5.188, 23.508], [0.939, 3.817, 22.04], [9.598, 5.004, 19.399], [7.934, 5.19, 23.515], [2.739, 0.248, 19.494], [1.151, 9.277, 19.804], [7.94, 2.383, 23.568], [5.874, 9.342, 17.978], [6.189, 2.703, 21.753], [0.489, 0.556, 17.467], [7.94, 7.632, 23.569], [4.438, 7.629, 23.567], [7.938, 3.82, 22.043], [2.775, 1.766, 18.182], [7.678, 8.112, 18.066], [6.237, 0.265, 19.411], [7.807, 9.325, 19.864], [2.689, 2.7, 21.748], [4.437, 2.38, 23.567], [4.76, -0.255, 16.33], [7.934, -0.059, 23.517], [9.677, -0.019, 21.558], [6.345, 0.035, 15.063], [8.185, 6.323, 18.937], [0.941, 2.379, 23.566], [2.684, -0.024, 21.556], [2.46, 5.375, 19.402], [9.53, 3.567, 17.921], [0.635, 6.351, 18.896], [4.49, 2.868, 18.144], [10.325, 8.783, 13.002], [1.087, 10.123, 14.808], [9.711, 8.66, 18.323], [0.94, 9.067, 22.04], [9.688, 7.955, 21.753], [6.184, -0.02, 21.557], [0.936, -0.062, 23.51], [4.439, 3.818, 22.04], [2.686, 5.226, 21.556], [5.786, 1.348, 17.507], [6.285, 3.938, 17.942], [6.189, 6.481, 23.142], [6.183, 5.229, 21.555], [6.365, 5.281, 19.414], [8.096, 1.152, 18.815], [3.021, 7.093, 18.61], [4.439, -0.062, 23.513], [0.786, 1.318, 19.791], [6.19, 7.954, 21.754], [4.61, 1.437, 19.765], [9.677, 5.23, 21.556], [7.759, 2.522, 17.22], [9.804, -0.047, 19.28], [9.689, 2.705, 21.753], [2.689, 1.231, 23.14], [1.168, 8.1, 17.99], [4.439, 5.187, 23.512], [0.711, 7.844, 16.06], [7.924, 4.026, 20.024], [0.911, 3.991, 19.906], [5.215, 3.762, 14.815], [4.143, 3.363, 16.187], [2.252, 6.074, 13.567], [8.604, 1.546, 15.831], [7.415, 1.557, 14.508], [4.836, 7.45, 12.407], [2.463, 5.286, 15.056], [3.258, 0.665, 15.702], [6.69, 2.975, 15.338], [1.276, 2.614, 16.076], [1.528, 0.864, 15.954], [5.877, 7.028, 15.372], [4.709, 8.192, 15.928], [5.357, 5.544, 14.801], [5.697, 7.07, 18.979], [0.921, 8.514, 14.419], [6.865, 6.71, 16.674], [2.364, 7.879, 13.903], [2.474, 3.922, 15.99], [8.11, 9.055, 16.345], [4.412, 8.239, 18.592], [2.343, 4.227, 17.797]]}, "run_times": ["melt and quench of 2 cells with the learned potential PET-MAD, 64 runs (166 atoms): 2,394 to 5,449 s each on 4 vCPUs (AMD EPYC, Intel Xeon).", "r²SCAN relaxation, 128 runs (166 atoms): 111 to 646 s each on 16 vCPUs (AMD EPYC, Intel Xeon).", "HSE06 single point, 4 runs (166 atoms): 408 to 1,117 s each on 16 vCPUs (AMD EPYC, Intel Xeon)."]}